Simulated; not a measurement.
{"formula": "Mg2OSe", "space_group": "Pmmn", "property": "lattice thermal conductivity", "of": {"temperature_K": 300}, "method": {"name": "the phonons' Boltzmann equation with three-phonon, four-phonon and isotope scattering, and wave-like tunnelling between branches, on forces from r²SCAN", "program": "The DFT code, phono3py 4.13 and FourPhonon 1.3, with our own scripts for the force constants", "known_error": "In our test of r²SCAN near 300 K on 44 crystals that are bonded in three dimensions, it lay typically 13% above single crystals' measured values and 50% above polycrystals', and one in ten was off by a factor of 2."}, "notes": ["The crystal is taken as perfectly ordered, and any mixing of its elements on one kind of site, as in a solid solution, would usually lower the conductivity, and greatly if their masses differ widely.", "The conductivity is a mean over directions, for the perfect lattice as it is at 0 K, whether or not that survives to this temperature.", "The force constants were fitted to the forces in 140 randomly displaced supercells, with Born charges found by perturbation theory with r²SCAN.", "The strongest bonds set the cubic forces' share, which says little of a loosely held atom.", "The carriers' medians are weighted by the heat that each mode carries, and that of the free path needn't be the product of the other two. These medians follow whichever modes still carry the heat, so more scattering can raise them.", "Branches are counted from the lowest at each wavevector.", "The phonons' mesh has 1,365 wavevectors, and a listed mode's share of the heat is that of all its equivalent wavevectors together. The modes nearest Γ also stand for the longer waves that the mesh misses, so their shares, and those of the lowest frequencies, depend on the mesh.", "Tunnelling between branches is in the conductivity, and is left out of the shares of the heat and of the medians.", "The grains' walls are taken to scatter every phonon. The values by axis within one grain have the bulk crystal's tunnelling.", "An element's sites are numbered in the order in which the structure lists them.", "Wavevectors q are in the reciprocal axes of the conventional cell.", "The remaining notes are on the crystal's structure and ground state.", "The gap in r²SCAN is typically 20 to 30% too narrow, by our tests."], "structure": {"origin_choice": 2, "cell": {"a": 3.684, "b": 4.047, "c": 8.092}, "sites": [["Mg", "2a", 0.25, 0.25, 0.1697], ["Mg", "2b", 0.25, 0.75, 0.4538], ["O", "2a", 0.25, 0.25, 0.4237], ["Se", "2a", 0.25, 0.25, 0.8339]], "relaxed_in": "r²SCAN", "starting_structure": "a calculated one from the Alexandria database"}, "values": {"conductivity_W_per_m_K": 7.7, "conductivity_by_axis_W_per_m_K": {"a": 6.5, "b": 11, "c": 5.6}, "isotopically_pure_conductivity_W_per_m_K": 8.0, "conductivity_in_100_nm_grains_W_per_m_K": 5.6, "conductivity_by_axis_within_one_100_nm_grain_W_per_m_K": {"a": 5.2, "b": 8.3, "c": 3.4}, "frequency_below_which_heat_is_carried_in_100_nm_grains_cm-1": {"50%": 121, "90%": 382}, "percent_of_heat_by_the_lowest_three_branches_in_100_nm_grains": 45, "lattice_thermal_diffusivity_mm2_per_s": 3.3, "isochoric_heat_capacity_MJ_per_m3_K": 2.32, "heat_carriers": {"median_free_path_nm": 16, "median_speed_km_per_s": 3.3, "median_lifetime_ps": 5.4, "percent_of_heat_capacity_that_carries_half_the_heat": 2.4}, "frequency_below_which_heat_is_carried_cm-1": {"50%": 90, "90%": 351}, "percent_of_heat_by_frequency_cm-1": {"0 to 50": 26, "50 to 100": 28, "100 to 150": 15, "150 to 200": 7, "200 to 250": 5, "250 to 300": 5, "300 to 350": 4, "350 to 400": 4, "400 to 450": 2, "over 450": 4}, "percent_of_heat_by_branch": {"1": 23, "2": 19, "3": 17, "4": 5, "5": 4, "6": 2, "7 to 24": 30}, "modes_that_carry_the_most_heat": [{"branch": 1, "at": "q = (0, 1/13, 0)", "equivalent_wavevectors": 2, "frequency_cm-1": 25, "speed_km_per_s": 4.0, "lifetime_ps": 240, "percent_of_heat": 5.0}, {"branch": 2, "at": "q = (0, 0, 1/7)", "equivalent_wavevectors": 2, "frequency_cm-1": 24, "speed_km_per_s": 4.0, "lifetime_ps": 230, "percent_of_heat": 4.5}, {"branch": 3, "at": "q = (0, 1/13, 1/7)", "equivalent_wavevectors": 4, "frequency_cm-1": 57, "speed_km_per_s": 6.3, "lifetime_ps": 25, "percent_of_heat": 2.1}, {"branch": 2, "at": "q = (1/15, 1/13, 0)", "equivalent_wavevectors": 4, "frequency_cm-1": 30, "speed_km_per_s": 3.5, "lifetime_ps": 70, "percent_of_heat": 1.9}, {"branch": 3, "at": "q = (1/15, 0, 0)", "equivalent_wavevectors": 2, "frequency_cm-1": 35, "speed_km_per_s": 5.7, "lifetime_ps": 35, "percent_of_heat": 1.4}, {"branch": 3, "at": "q = (1/15, 0, 1/7)", "equivalent_wavevectors": 4, "frequency_cm-1": 48, "speed_km_per_s": 5.5, "lifetime_ps": 21, "percent_of_heat": 1.3}, {"branch": 3, "at": "q = (0, 1/13, 0)", "equivalent_wavevectors": 2, "frequency_cm-1": 44, "speed_km_per_s": 6.6, "lifetime_ps": 21, "percent_of_heat": 1.2}, {"branch": 3, "at": "q = (1/15, 1/13, 1/7)", "equivalent_wavevectors": 8, "frequency_cm-1": 68, "speed_km_per_s": 5.8, "lifetime_ps": 8.7, "percent_of_heat": 1.1}], "heat_capacity_weighted_anharmonic_linewidth_percent_of_frequency": 2.0, "cubic_forces_at_classical_thermal_displacements_percent_of_harmonic": 15, "four_phonon_percent_of_heat_carrying_phonons_scattering": 8, "tunnelling_percent_of_conductivity": 4}, "ground_state": {"method": "r²SCAN", "program": "dft", "energy_above_hull_meV_per_atom": 71, "magnetic_order": "none"}, "notes_on_the_results": {"notes": ["The conductivity would be 9% higher without four-phonon scattering, and 1% lower in the relaxation-time approximation.", "Our own correction for the longest sound waves, which phono3py's mesh samples poorly, gives 10% of the conductivity.", "Tunnelling isn't calculated again for the mean values without four-phonon scattering, with one isotope of each element and in grains, but is held at 0.35 W/(m K).", "By the fitted force constants, the lowest optical mode at Γ is 100 cm⁻¹, moving the atoms mostly along a, with 70% of its kinetic energy on Se and 29% on Mg (29% on Mg1); and the lowest mode of the waves that double the cell, at q = (0, 0, 1/2), is 56 cm⁻¹, moving the atoms mostly along a, with 76% of its kinetic energy on Se and 23% on Mg (23% on Mg1).", "A separate calculation of its harmonic spectrum, by frozen waves, found no imaginary mode at its own wavevectors."]}, "run_times": {"this_property": ["Drawing of randomly displaced supercells: 2 s on 4 vCPUs (AMD EPYC).", "r²SCAN single point, 144 runs: from 12 s (24 atoms, 12 k-points) to 27 s (40 atoms, 2×2×2 k-mesh) on 4 vCPUs (AMD EPYC), summing to 44 min.", "r²SCAN DFPT permittivity and Born charges with their ground state (8 atoms, 72 k-points, 500-point k-mesh for the density and further k-points of its own for the field's response): 94 s on 4 vCPUs (AMD EPYC).", "phono3py and FourPhonon, phonon Boltzmann transport with three-phonon scattering and randomly sampled four-phonon processes, after a fit of force constants to given forces (8 atoms, 1,365 three-phonon q-points): 4.6 min on 16 vCPUs (AMD EPYC).", "Together these used 4.3 vCPU-hours."]}}